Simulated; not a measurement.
{"material": "β-In₀.₂₅Ga₁.₇₅O₃/β-Al₀.₂₅Ga₁.₇₅O₃ on β-In₀.₂₅Ga₁.₇₅O₃(−201)", "family": "junctions of β-Ga₂O₃'s alloys", "design": {"substrate": "beta-In0.25Ga1.75O3", "face": "-201", "first": "beta-In0.25Ga1.75O3", "second": "beta-Al0.25Ga1.75O3"}, "junction": "β-In₀.₂₅Ga₁.₇₅O₃/β-Al₀.₂₅Ga₁.₇₅O₃ on β-In₀.₂₅Ga₁.₇₅O₃(−201)", "structure": "β-gallia", "substrate": "β-In₀.₂₅Ga₁.₇₅O₃", "face": "(−201)", "method": {"program": "dft", "version": "0.2.0 for most permittivities and relaxations of superlattices", "settings": "PAW at 520 eV. Each layer is relaxed in r²SCAN as a strained bulk crystal. Its band edges are those of a dielectric-dependent hybrid, which is PBE0 with its share of exact exchange set once to the inverse of the layer's electronic permittivity in r²SCAN. r²SCAN adds the shifts from a finer k-mesh and from spin–orbit coupling. The potentials at the atoms of an r²SCAN superlattice line up the two layers, whose middles are held while the interfaces relax, and the barriers are the mean of its two interfaces'."}, "check_against_measurements": {"summary": "The barrier for electrons was compared with 10 measured junctions of β-(Al,Ga)₂O₃ on β-Ga₂O₃ (Bhuiyan et al., 2020, 2021 and 2023; Wakabayashi et al., 2018), each a valence offset from photoemission plus measured gaps, with up to 52% Al, which was rounded to eighths. Its mean error was 0.07 eV in a value and 0.12 eV in a change between two junctions, but nine of the ten come from one laboratory and are uncertain by 0.15 to 0.2 eV, and four are on (100), which isn't offered here since its calculated value depends by up to 0.2 eV on where the alloy's cell is cut. The barrier for holes, on which the type of alignment rests, failed its check, and the face's effect, alloys with In or more Al, other substrates and the gaps are unchecked.", "properties": {"barrier for electrons": {"bar": "met", "least_change_taken_as_resolved": "0.2 eV"}}, "failed": {"barrier for holes": "an error in a change of 0.133 eV, against a bar of 0.06 and 0.125 for predicting no change"}}, "warnings": "An alloy is one small ordered cell, the interfaces are undoped, and the atoms don't vibrate. Whether a layer could be grown, or would relax its strain, separate or take another structure, is untested.", "definitions": "The barrier for electrons is the second layer's conduction edge less the first's, and that for holes is the first's valence edge less the second's. Of the four methods, the last is the result, and the only one that the check against measurements speaks of. The substrate only sets the lattice in the plane. Strain is positive under tension, against a lattice that in an alloy is interpolated linearly between calculated ones.", "barriers_from_the_first_layer_into_the_second_eV": {"r²SCAN": {"electrons": 0.114, "holes": 0.021}, "HSE06": {"electrons": 0.111, "holes": 0.023}, "dielectric-dependent hybrid": {"electrons": 0.139, "holes": 0.071}, "that hybrid with spin–orbit coupling": {"electrons": 0.139, "holes": 0.071}}, "calculated_alignment": "between straddling and staggered, as one barrier is under 0.1 eV", "layers": [{"material": "β-In₀.₂₅Ga₁.₇₅O₃", "is_an_ordered_model_of_an_alloy": true, "strains_along_the_cell_vectors_in_the_plane_percent": [0.0, 0.0], "principal_strains_in_the_plane_percent": [-0.0, 0.0], "strain_along_the_growth_percent": 0.03, "mean_bonds_A": {"In–O": 2.142, "Ga–O": 2.011, "Ga–O in tetrahedra": 1.848}, "electronic_permittivity_r2scan": 3.82, "share_of_exact_exchange": 0.262, "orbitals_of_the_edges_r2scan": {"valence": {"O 2p": 0.982, "Ga 4p": 0.007, "Ga 3d": 0.006}, "conduction": {"O 2s": 0.308, "O 2p": 0.014, "In 5s": 0.106, "Ga 4s": 0.559, "Ga 4p": 0.011}}, "gap_eV": {"r²SCAN": 2.783, "HSE06": 3.915, "dielectric-dependent hybrid": 4.756, "that hybrid with spin–orbit coupling": 4.757}, "structure_before_relaxing_A": {"symbols": ["O", "O", "O", "O", "O", "O", "O", "O", "O", "O", "O", "O", "In", "Ga", "Ga", "Ga", "Ga", "Ga", "Ga", "Ga"], "cell": [[14.995654, 0.0, 0.0], [0.0, 3.086, 0.0], [3.46135, 0.0, 4.729733]], "positions": [[3.345361, 0.0, 1.026352], [10.843188, 1.543, 1.026352], [13.282868, 0.0, 1.040541], [5.785041, 1.543, 1.040541], [8.355102, 0.0, 1.253379], [15.852929, 1.543, 1.253379], [10.101902, 0.0, 3.476354], [2.604075, 1.543, 3.476354], [5.174136, 0.0, 3.689192], [12.671963, 1.543, 3.689192], [15.111643, 0.0, 3.703381], [7.613816, 1.543, 3.703381], [5.11929, 0.0, 0.028378], [12.617117, 1.543, 0.028378], [13.337713, 0.0, 4.701355], [5.839886, 1.543, 4.701355], [14.978665, 0.0, 1.820947], [7.480838, 1.543, 1.820947], [3.478339, 0.0, 2.908786], [10.976166, 1.543, 2.908786]]}, "structure_after_relaxing_A": {"symbols": ["O", "O", "O", "O", "O", "O", "O", "O", "O", "O", "O", "O", "In", "Ga", "Ga", "Ga", "Ga", "Ga", "Ga", "Ga"], "cell": [[14.995654, 0.0, 0.0], [0.0, 3.086, 0.0], [3.481851, 0.0, 4.731256]], "positions": [[3.206685, -0.0, 1.059394], [10.903146, 1.543, 0.997963], [13.280183, -0.0, 1.02944], [5.880425, 1.543, 1.167697], [8.443379, 0.0, 1.260191], [15.778235, 1.543, 1.264427], [10.295207, 0.0, 3.406928], [2.577216, 1.543, 3.489884], [5.056504, -0.0, 3.746156], [12.752542, 1.543, 3.714278], [15.132689, -0.0, 3.696684], [7.507068, 1.543, 3.657412], [5.129507, -0.0, -0.009239], [12.626587, 1.543, 0.000212], [13.410438, 0.0, 4.715072], [5.731563, 1.543, 4.720733], [14.944267, -0.0, 1.82943], [7.576245, 1.543, 1.7968], [3.408294, -0.0, 2.919248], [11.134867, 1.543, 2.84985]]}}, {"material": "β-Al₀.₂₅Ga₁.₇₅O₃", "is_an_ordered_model_of_an_alloy": true, "strains_along_the_cell_vectors_in_the_plane_percent": [2.24, 2.08], "principal_strains_in_the_plane_percent": [2.08, 2.24], "strain_along_the_growth_percent": -1.63, "mean_bonds_A": {"Al–O": 1.966, "Ga–O": 2.016, "Ga–O in tetrahedra": 1.855}, "electronic_permittivity_r2scan": 3.71, "share_of_exact_exchange": 0.269, "orbitals_of_the_edges_r2scan": {"valence": {"O 2p": 0.985, "Ga 3d": 0.01}, "conduction": {"O 2s": 0.308, "O 2p": 0.027, "Al 3s": 0.042, "Ga 4s": 0.615, "Ga 4p": 0.008}}, "gap_eV": {"r²SCAN": 2.918, "HSE06": 4.049, "dielectric-dependent hybrid": 4.966, "that hybrid with spin–orbit coupling": 4.966}, "structure_before_relaxing_A": {"symbols": ["O", "O", "O", "O", "O", "O", "O", "O", "O", "O", "O", "O", "Al", "Ga", "Ga", "Ga", "Ga", "Ga", "Ga", "Ga"], "cell": [[14.995654, 0.0, 0.0], [0.0, 3.086, 0.0], [3.36898, 0.0, 4.611798]], "positions": [[3.325317, 0.0, 1.00076], [10.823144, 1.543, 1.00076], [13.262546, 0.0, 1.014595], [5.76472, 1.543, 1.014595], [8.330624, 0.0, 1.222126], [15.828451, 1.543, 1.222126], [10.03401, 0.0, 3.389671], [2.536183, 1.543, 3.389671], [5.102087, 0.0, 3.597202], [12.599914, 1.543, 3.597202], [15.039317, 0.0, 3.611037], [7.54149, 1.543, 3.611037], [5.118736, 0.0, 0.027671], [12.616563, 1.543, 0.027671], [13.245897, 0.0, 4.584127], [5.748071, 1.543, 4.584127], [14.943102, 0.0, 1.775542], [7.445275, 1.543, 1.775542], [3.421531, 0.0, 2.836256], [10.919358, 1.543, 2.836256]]}, "structure_after_relaxing_A": {"symbols": ["O", "O", "O", "O", "O", "O", "O", "O", "O", "O", "O", "O", "Al", "Ga", "Ga", "Ga", "Ga", "Ga", "Ga", "Ga"], "cell": [[14.995654, 0.0, 0.0], [0.0, 3.086, 0.0], [3.483395, 0.0, 4.595321]], "positions": [[3.441729, 0.0, 0.986195], [10.849227, 1.543, 1.012983], [13.326926, 0.0, 0.986589], [5.795755, 1.543, 0.937655], [8.333506, -0.0, 1.206762], [15.888359, 1.543, 1.202698], [10.053067, -0.0, 3.422843], [2.636675, 1.543, 3.38469], [5.200183, 0.0, 3.598751], [12.627619, 1.543, 3.605056], [15.104461, -0.0, 3.596792], [7.65365, 1.543, 3.606174], [5.11714, -0.0, 0.016343], [12.613186, 1.543, 0.024163], [13.336244, -0.0, 4.579229], [5.902796, 1.543, 4.577159], [15.011418, -0.0, 1.729895], [7.459471, 1.543, 1.738407], [3.511339, 0.0, 2.856285], [10.927734, 1.543, 2.884545]]}}], "superlattice": {"thicknesses_A": {"β-Al₀.₂₅Ga₁.₇₅O₃": 13.8, "β-In₀.₂₅Ga₁.₇₅O₃": 14.2}, "atoms_held": [1, 4, 7, 10, 13, 16, 19, 22, 25, 28, 31, 34, 37, 40, 43, 46, 49, 52, 55, 58, 61, 64, 67, 70, 73, 76, 79, 82, 85, 88, 91, 94, 97, 100, 103, 106, 109, 112, 115, 118], "structure_before_relaxing_A": {"symbols": ["O", "O", "O", "O", "O", "O", "O", "O", "O", "O", "O", "O", "O", "O", "O", "O", "O", "O", "O", "O", "O", "O", "O", "O", "O", "O", "O", "O", "O", "O", "O", "O", "O", "O", "O", "O", "Al", "Al", "Al", "Ga", "Ga", "Ga", "Ga", "Ga", "Ga", "Ga", "Ga", "Ga", "Ga", "Ga", "Ga", "Ga", "Ga", "Ga", "Ga", "Ga", "Ga", "Ga", "Ga", "Ga", "O", "O", "O", "O", "O", "O", "O", "O", "O", "O", "O", "O", "O", "O", "O", "O", "O", "O", "O", "O", "O", "O", "O", "O", "O", "O", "O", "O", "O", "O", "O", "O", "O", "O", "O", "O", "In", "In", "In", "Ga", "Ga", "Ga", "Ga", "Ga", "Ga", "Ga", "Ga", "Ga", "Ga", "Ga", "Ga", "Ga", "Ga", "Ga", "Ga", "Ga", "Ga", "Ga", "Ga", "Ga"], "cell": [[14.995654, 0.0, 0.0], [0.0, 3.086, 0.0], [5.900084, 0.0, 27.979731]], "positions": [[3.441729, 0.0, 0.986195], [6.925124, 0.0, 5.581516], [10.408519, 0.0, 10.176837], [10.849227, 1.543, 1.012983], [14.332622, 1.543, 5.608304], [2.820363, 1.543, 10.203625], [13.326926, 0.0, 0.986589], [1.814667, 0.0, 5.58191], [5.298062, 0.0, 10.177231], [5.795755, 1.543, 0.937655], [9.27915, 1.543, 5.532976], [12.762545, 1.543, 10.128297], [8.333506, 0.0, 1.206762], [11.816901, 0.0, 5.802083], [15.300296, 0.0, 10.397404], [0.892705, 1.543, 1.202698], [4.3761, 1.543, 5.798019], [7.859495, 1.543, 10.39334], [10.053067, 0.0, 3.422843], [13.536462, 0.0, 8.018164], [17.019857, 0.0, 12.613485], [2.636675, 1.543, 3.38469], [6.12007, 1.543, 7.980011], [9.603465, 1.543, 12.575332], [5.200183, 0.0, 3.598751], [8.683578, 0.0, 8.194072], [12.166973, 0.0, 12.789393], [12.627619, 1.543, 3.605056], [16.111014, 1.543, 8.200377], [4.598755, 1.543, 12.795698], [15.104461, 0.0, 3.596792], [3.592202, 0.0, 8.192113], [7.075597, 0.0, 12.787434], [7.65365, 1.543, 3.606174], [11.137045, 1.543, 8.201495], [14.62044, 1.543, 12.796816], [5.11714, 0.0, 0.016343], [8.600535, 0.0, 4.611664], [12.08393, 0.0, 9.206985], [12.613186, 1.543, 0.024163], [1.100927, 1.543, 4.619484], [4.584322, 1.543, 9.214805], [13.336244, 0.0, 4.579229], [16.819639, 0.0, 9.17455], [5.30738, 0.0, 13.769871], [5.902796, 1.543, 4.577159], [9.386191, 1.543, 9.17248], [12.869586, 1.543, 13.767801], [15.011418, 0.0, 1.729895], [3.499159, 0.0, 6.325216], [6.982554, 0.0, 10.920537], [7.459471, 1.543, 1.738407], [10.942866, 1.543, 6.333728], [14.426261, 1.543, 10.929049], [3.511339, 0.0, 2.856285], [6.994734, 0.0, 7.451606], [10.478129, 0.0, 12.046927], [10.927734, 1.543, 2.884545], [14.411129, 1.543, 7.479866], [2.89887, 1.543, 12.075187], [13.65687, 0.0, 14.845357], [17.138721, 0.0, 19.576613], [5.624918, 0.0, 24.307869], [6.357677, 1.543, 14.783926], [9.839528, 1.543, 19.515182], [13.321379, 1.543, 24.246438], [8.734714, 0.0, 14.815403], [12.216565, 0.0, 19.546659], [15.698416, 0.0, 24.277915], [16.33061, 1.543, 14.95366], [4.816807, 1.543, 19.684916], [8.298658, 1.543, 24.416172], [3.89791, 0.0, 15.046154], [7.379761, 0.0, 19.77741], [10.861612, 0.0, 24.508666], [11.232766, 1.543, 15.05039], [14.714617, 1.543, 19.781646], [18.196468, 1.543, 24.512902], [5.749738, 0.0, 17.192891], [9.231589, 0.0, 21.924147], [12.71344, 0.0, 26.655403], [13.027401, 1.543, 17.275847], [16.509252, 1.543, 22.007103], [19.991103, 1.543, 26.738359], [15.506689, 0.0, 17.532119], [18.98854, 0.0, 22.263375], [7.474737, 0.0, 26.994631], [8.207073, 1.543, 17.500241], [11.688924, 1.543, 22.231497], [15.170775, 1.543, 26.962753], [10.58722, 0.0, 17.482647], [14.069071, 0.0, 22.213903], [17.550922, 0.0, 26.945159], [17.957253, 1.543, 17.443375], [6.44345, 1.543, 22.174631], [9.925301, 1.543, 26.905887], [15.579692, 0.0, 13.776724], [4.065889, 0.0, 18.50798], [7.54774, 0.0, 23.239236], [8.081118, 1.543, 13.786175], [11.562969, 1.543, 18.517431], [15.04482, 1.543, 23.248687], [8.864969, 0.0, 18.501035], [12.34682, 0.0, 23.232291], [15.828671, 0.0, 27.963547], [16.181748, 1.543, 18.506696], [19.663599, 1.543, 23.237952], [8.149796, 1.543, 27.969208], [10.398798, 0.0, 15.615393], [13.880649, 0.0, 20.346649], [17.3625, 0.0, 25.077905], [18.02643, 1.543, 15.582763], [6.512627, 1.543, 20.314019], [9.994478, 1.543, 25.045275], [13.858479, 0.0, 16.705211], [17.34033, 0.0, 21.436467], [5.826527, 0.0, 26.167723], [6.589398, 1.543, 16.635813], [10.071249, 1.543, 21.367069], [13.5531, 1.543, 26.098325]]}, "structure_after_relaxing_A": {"symbols": ["O", "O", "O", "O", "O", "O", "O", "O", "O", "O", "O", "O", "O", "O", "O", "O", "O", "O", "O", "O", "O", "O", "O", "O", "O", "O", "O", "O", "O", "O", "O", "O", "O", "O", "O", "O", "Al", "Al", "Al", "Ga", "Ga", "Ga", "Ga", "Ga", "Ga", "Ga", "Ga", "Ga", "Ga", "Ga", "Ga", "Ga", "Ga", "Ga", "Ga", "Ga", "Ga", "Ga", "Ga", "Ga", "O", "O", "O", "O", "O", "O", "O", "O", "O", "O", "O", "O", "O", "O", "O", "O", "O", "O", "O", "O", "O", "O", "O", "O", "O", "O", "O", "O", "O", "O", "O", "O", "O", "O", "O", "O", "In", "In", "In", "Ga", "Ga", "Ga", "Ga", "Ga", "Ga", "Ga", "Ga", "Ga", "Ga", "Ga", "Ga", "Ga", "Ga", "Ga", "Ga", "Ga", "Ga", "Ga", "Ga", "Ga"], "cell": [[14.995654, 0.0, 0.0], [0.0, 3.086, 0.0], [5.900084, 0.0, 27.979731]], "positions": [[3.437089, 0.0, 0.936239], [6.925124, 0.0, 5.581516], [10.396952, -0.0, 10.171781], [10.835836, 1.543, 0.992569], [14.332622, 1.543, 5.608304], [2.841553, 1.543, 10.158095], [13.310685, 0.0, 0.9688], [1.814667, 0.0, 5.58191], [5.285646, -0.0, 10.189619], [5.80866, 1.543, 0.905213], [9.27915, 1.543, 5.532976], [12.737275, 1.543, 10.109232], [8.33637, 0.0, 1.185729], [11.816901, 0.0, 5.802083], [15.310232, -0.0, 10.428645], [0.889068, 1.543, 1.184708], [4.3761, 1.543, 5.798019], [7.84919, 1.543, 10.382664], [10.049641, 0.0, 3.4162], [13.536462, 0.0, 8.018164], [17.261916, 0.0, 12.53602], [2.635638, 1.543, 3.370018], [6.12007, 1.543, 7.980011], [9.578978, 1.543, 12.568745], [5.18563, 0.0, 3.584182], [8.683578, 0.0, 8.194072], [12.07506, -0.0, 12.843413], [12.616833, 1.543, 3.601622], [16.111014, 1.543, 8.200377], [4.737686, 1.543, 12.816948], [15.098955, 0.0, 3.585525], [3.592202, 0.0, 8.192113], [7.131921, 0.0, 12.78839], [7.648325, 1.543, 3.595998], [11.137045, 1.543, 8.201495], [14.433832, 1.543, 12.752197], [5.130597, 0.0, -0.018637], [8.600535, 0.0, 4.611664], [12.066053, 0.0, 9.186916], [12.594368, 1.543, -0.000238], [1.100927, 1.543, 4.619484], [4.589124, 1.543, 9.183899], [13.334324, 0.0, 4.563848], [16.819639, 0.0, 9.17455], [5.398814, 0.0, 13.809615], [5.892697, 1.543, 4.557141], [9.386191, 1.543, 9.17248], [12.722373, 1.543, 13.843784], [15.004395, 0.0, 1.705275], [3.499159, 0.0, 6.325216], [6.978407, -0.0, 10.927703], [7.464925, 1.543, 1.720598], [10.942866, 1.543, 6.333728], [14.391404, 1.543, 10.889686], [3.498728, 0.0, 2.811904], [6.994734, 0.0, 7.451606], [10.438186, -0.0, 12.038751], [10.920663, 1.543, 2.86407], [14.411129, 1.543, 7.479866], [3.101267, 1.543, 11.998062], [13.66152, -0.0, 14.89312], [17.138721, 0.0, 19.576613], [5.63623, 0.0, 24.312947], [6.374906, 1.543, 14.809092], [9.839528, 1.543, 19.515182], [13.300646, 1.543, 24.294369], [8.751156, -0.0, 14.83254], [12.216565, 0.0, 19.546659], [15.710911, 0.0, 24.262074], [16.321838, 1.543, 14.970277], [4.816807, 1.543, 19.684916], [8.328306, 1.543, 24.438331], [3.900948, -0.0, 15.071853], [7.379761, 0.0, 19.77741], [10.855538, 0.0, 24.483094], [11.233502, 1.543, 15.071822], [14.714617, 1.543, 19.781646], [18.20606, 1.543, 24.522934], [5.756764, -0.0, 17.206154], [9.231589, 0.0, 21.924147], [12.483728, -0.0, 26.741965], [13.030439, 1.543, 17.290944], [16.509252, 1.543, 22.007103], [20.006847, 1.543, 26.742094], [15.521679, -0.0, 17.544394], [18.98854, 0.0, 22.263375], [7.553911, 0.0, 26.94944], [8.22167, 1.543, 17.503785], [11.688924, 1.543, 22.231497], [15.041456, 1.543, 26.944564], [10.593289, -0.0, 17.495634], [14.069071, 0.0, 22.213903], [17.493897, -0.0, 26.945432], [17.958282, 1.543, 17.451577], [6.44345, 1.543, 22.174631], [10.098606, 1.543, 26.951768], [15.561273, -0.0, 13.797822], [4.065889, 0.0, 18.50798], [7.563071, -0.0, 23.260092], [8.100543, 1.543, 13.812261], [11.562969, 1.543, 18.517431], [15.041524, 1.543, 23.275174], [8.868303, -0.0, 18.516929], [12.34682, 0.0, 23.232291], [15.742412, -0.0, 27.929687], [16.191577, 1.543, 18.523914], [19.663599, 1.543, 23.237952], [8.291748, 1.543, 27.89031], [10.404409, -0.0, 15.641526], [13.880649, 0.0, 20.346649], [17.363955, 0.0, 25.07147], [18.019331, 1.543, 15.59464], [6.512627, 1.543, 20.314019], [10.031412, 1.543, 25.081974], [13.871406, -0.0, 16.746007], [17.34033, 0.0, 21.436467], [5.858005, 0.0, 26.176928], [6.597653, 1.543, 16.660568], [10.071249, 1.543, 21.367069], [13.361551, 1.543, 26.177082]]}}, "run_times": ["r²SCAN relaxation of a strained layer in the DFT code, 2 runs (20 atoms): 28 to 70 s each on 16 vCPUs (AMD EPYC, Intel Xeon).", "r²SCAN bands and permittivity of a strained layer in the DFT code, 2 runs (20 atoms): 43 to 94 s each on 16 vCPUs (AMD EPYC, Intel Xeon).", "r²SCAN, HSE06, dielectric-dependent hybrid and spin–orbit levels of a strained layer in the DFT code, 2 runs (20 atoms): 65 to 138 s each on 16 vCPUs (AMD EPYC, Intel Xeon).", "r²SCAN relaxation of the superlattice (120 atoms): 125 s on 16 vCPUs (AMD EPYC)."]}